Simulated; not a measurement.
{"formula": "SrCu2Ag", "space_group": "R3m", "property": "Bader charges", "method": {"name": "r²SCAN, with Bader's analysis of the density", "program": "our DFT code", "known_error": "In our tests on over 100 crystals, our DFT code's and VASP's mean charges of an element differed by 0.01 e in the median, and by about 0.3 e at most, in perchlorates, where our DFT code's match a calculation with all the electrons."}, "notes": ["Sites are numbered by element in the order of the structure's list, and are given only where an element's atoms differ by 0.05 e or more.", "A Bader charge is not an oxidation state: in a salt it's usually smaller, and in an alloy it also counts how the atoms share the space.", "Our own script averages the atoms' charges, and gives any maximum of the density on a bond between two like atoms of a non-metal or metalloid to those atoms.", "Electrons between the atoms, as in an electride, count as an atom's unless the density has a maximum there."], "structure": {"cell": {"a": 4.315, "c": 16.045}, "sites": [["Sr", "3a", 0, 0, 0], ["Cu", "3a", 0, 0, 0.196], ["Cu", "3a", 0, 0, 0.5172], ["Ag", "3a", 0, 0, 0.8048]], "relaxed_in": "r²SCAN", "starting_structure": "a calculated one from the Alexandria database"}, "values": {"mean_charges_e": {"Sr": 1.37, "Cu": -0.35, "Ag": -0.66}, "charges_of_unlike_sites_e": {"Cu1": -0.42, "Cu2": -0.29}, "mean_basin_volumes_Å3": {"Sr": 21.3, "Cu": 19.6, "Ag": 25.8}}, "ground_state": {"method": "r²SCAN", "program": "our DFT code", "energy_above_hull_meV_per_atom": 92, "magnetic_order": "none"}, "run_times": {"this_property": ["Our DFT code, r²SCAN single point with Bader charges (4 atoms, 2,560 k-points): 36 s on 4 vCPUs (Intel Xeon)."]}}